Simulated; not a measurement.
{"formula": "LuBi2O4I", "space_group": "P4/mmm", "property": "Seebeck coefficient against doping and temperature", "of": {"carriers": "electrons"}, "method": {"name": "Boltzmann equation at a constant relaxation time, on r²SCAN's bands with spin–orbit coupling", "program": "The DFT code and BoltzTraP2 26.3.1", "known_error": "In our only tests with gaps over 1 eV in r²SCAN, on three oxides and TiCoSb, whose gaps reach 2.2 eV, it fell short of all 14 measured coefficients, typically by a third."}, "notes": ["BoltzTraP2 interpolated the bands from 254 k-points that symmetry leaves distinct, and misses further points near the edges by about 1 meV.", "Each mass is that of one parabolic band with as many electrons and the same conductivity or Seebeck coefficient.", "The values without an axis are for grains of all orientations side by side.", "While one sign of carrier conducts, the coefficient depends on how the relaxation time changes with energy, and not on its length. The second set of values has scattering in proportion to the density of states, which in doped crystals missed measurements by more, nearly always falling short, and sometimes had the wrong sign.", "The highest power factor is sought among the dopings of 10¹⁷ to 10²¹ per cm³ that give the coefficient the carriers' own sign, and leave the Fermi level within 0.5 eV of the gap.", "Doping only moves the Fermi level in the static crystal's bands, which is crude at 10²¹ per cm³. Phonon drag and polarons are left out, and whether the crystal can be so doped or so heated isn't calculated.", "The remaining notes are on the crystal's structure and ground state.", "The gap in r²SCAN is typically 20 to 30% too narrow, by our tests.", "With spin–orbit coupling a gap in r²SCAN is usually too narrow, so it needn't be nearer the real one than the gap without."], "caution": "Some of these results are doubtful; see the notes after them.", "values": {"net_doping_per_cm3": [1e+18, 1e+19, 1e+20, 1e+21], "seebeck_coefficient_microvolt_per_K": {"300 K": [-330, -150, -41, null], "600 K": [-422, -230, -79, null], "900 K": [-476, -282, -112, null]}, "seebeck_coefficient_with_scattering_by_density_of_states_microvolt_per_K": {"300 K": [-278, -107, -12, null], "600 K": [-365, -176, -29, null], "900 K": [-415, -221, -51, null]}, "seebeck_coefficient_by_axis_microvolt_per_K": {"a": {"300 K": [-330, -150, -41, null], "600 K": [-422, -230, -81, null], "900 K": [-478, -284, -117, null]}, "c": {"300 K": [-332, -152, -39, null], "600 K": [-423, -231, -68, null], "900 K": [-469, -274, -91, null]}}, "conductivity_over_relaxation_time_1e18_per_ohm_m_s": {"300 K": [0.1, 0.98, 7.8, null], "600 K": [0.093, 0.9, 7.3, null], "900 K": [0.082, 0.81, 6.6, null]}, "conductivity_over_relaxation_time_by_axis_1e18_per_ohm_m_s": {"a": {"300 K": [0.13, 1.2, 9.6, null], "600 K": [0.11, 1.1, 9.0, null], "900 K": [0.1, 1.0, 8.2, null]}, "c": {"300 K": [0.054, 0.52, 4.3, null], "600 K": [0.05, 0.49, 3.9, null], "900 K": [0.044, 0.43, 3.3, null]}}, "undoped_seebeck_coefficient_microvolt_per_K": {"900 K": -354}, "undoped_seebeck_coefficient_with_scattering_by_density_of_states_microvolt_per_K": {"900 K": -740}, "undoped_seebeck_coefficient_by_axis_microvolt_per_K": {"a": {"900 K": -290}, "c": {"900 K": -752}}, "undoped_conductivity_over_relaxation_time_1e18_per_ohm_m_s": {"900 K": 0.0018}, "undoped_conductivity_over_relaxation_time_by_axis_1e18_per_ohm_m_s": {"a": {"900 K": 0.0024}, "c": {"900 K": 0.00075}}, "undoped_carriers_of_each_sign_per_cm3": {"900 K": 1.7e+16}, "fermi_level_above_the_conduction_band_bottom_eV": {"300 K": [-0.03, 0.05, 0.24, null], "600 K": [-0.12, 0.01, 0.23, null], "900 K": [-0.24, -0.05, 0.2, null]}, "conductivity_mass_in_electron_masses": {"300 K": [0.28, 0.29, 0.36, null], "600 K": [0.3, 0.31, 0.38, null], "900 K": [0.34, 0.35, 0.43, null]}, "seebeck_mass_in_electron_masses": {"300 K": [0.28, 0.28, 0.29, null], "600 K": [0.29, 0.29, 0.29, null], "900 K": [0.29, 0.29, 0.3, null]}, "highest_power_factor_over_relaxation_time_1e10_W_per_m_K2_s": {"300 K": 2.2, "600 K": 5.7, "900 K": 9.1}, "doping_at_that_power_factor_per_cm3": {"300 K": 1e+19, "600 K": 3e+19, "900 K": 5e+19}, "seebeck_coefficient_at_that_power_factor_microvolt_per_K": {"300 K": -135, "600 K": -146, "900 K": -158}, "gap_of_these_bands_eV": 1.38}, "structure": {"cell": {"a": 3.879, "c": 9.668}, "sites": [["Lu", "1a", 0, 0, 0], ["Bi", "2h", 0.5, 0.5, 0.2528], ["O", "4i", 0, 0.5, 0.1384], ["I", "1b", 0, 0, 0.5]], "relaxed_in": "r²SCAN", "starting_structure": "a measured one from the Crystallography Open Database"}, "ground_state": {"method": "r²SCAN", "program": "dft", "energy_above_hull_meV_per_atom": 0, "magnetic_order": "none"}, "notes_on_the_results": {"notes": ["The bands have a gap of 1.38 eV, against a gap of 1.81 eV without spin–orbit coupling.", "Within 0.3 eV of their bottom, the conduction bands have minima at Γ (one valley).", "The undoped values hang on the gap, and the coefficient above all on the assumption that electrons and holes have the same relaxation time. At 900 K they hold only for a perfect crystal, since a real one's defects can outnumber so few carriers. At 900 K the coefficient can be tens of μV/K off, since the sums count no state over 18 kT from the Fermi level. At 300 and 600 K the gap is too wide for the sums to give them.", "A null Seebeck coefficient at one doping is where the Fermi level would lie over 0.5 eV beyond the gap, which wasn't calculated."]}, "run_times": {"this_property": ["r²SCAN+SOC single point with band energies, 3 runs (8 atoms, 72 k-points): from 15 s (bands at 40 k-points) to 26 s (bands at 146 k-points) on 16 vCPUs (Intel Xeon), summing to 67 s.", "BoltzTraP2, band interpolation and Boltzmann transport (8 atoms, 5 bands, 254 irreducible k-points): 4 s on 4 vCPUs (AMD EPYC).", "BoltzTraP2, band interpolation and search for valleys (8 atoms, 5 bands, 254 irreducible k-points): 2 s on 4 vCPUs (AMD EPYC).", "Together these used 18 vCPU-minutes."]}}